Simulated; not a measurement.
{"material": "amorphous Ga₈₅Si₁₅ oxide", "family": "amorphous oxide semiconductors", "design": {"base": "Ga", "second": "Si", "second_percent": 15, "third": null, "third_percent": 0, "fourth": null, "fourth_percent": 0}, "nominal_atomic_percent": {"Ga": 33.01, "O": 61.17, "Si": 5.83}, "method": "One cell of this glass, which learned potentials quenched from the melt and DFT then relaxed. One cell's values scatter about the glass's. Springs kept the hot anions from pairing. So fast a quench leaves more disorder than a real glass has, and the composition may really crystallise or unmix. VASP then calculated the cells in r²SCAN+rVV10 at one k-point, without spin. A cell counts as relaxed if no force is over 0.15 eV/Å. A learned potential proposes how the ions follow a strain or a field, and directions in which it slides are pinned. That can leave one cell's modulus a fifth too high. The moduli are Voigt's averages, an upper bound. Neighbours are counted within 1.32 times the cation's usual distance to its three nearest anions, and their means are over the cations. The mean bond length averages each kind of bond's median. The formation energy is from the elements' crystals and molecules, whose runs had their own cutoff and k-meshes, with no correction. The electrons' responses are plain r²SCAN's. The spectrum is of independent electrons on a finer mesh, with the empty bands raised by HSE06's shift. Tauc's line is fitted where α is 30,000 to 200,000 per cm, and no gap is given where it ends well below the cells' lowest transitions. The index is at 633 nm, from ε∞ in a finite field, with that spectrum's dispersion.", "check_against_measurements": {"summary": "Against measurements on dense films and bulk glasses of oxides and oxynitrides, this method's mean error, and its root-mean-square error in a change, were: density 1% low and 5% (45 cases); Young's modulus 18% low and 21% (29 cases); index 1% high and 3% (34 cases); dielectric constant κ 3% low and 37% (76 cases); Tauc gap 13% low and 23% (31 cases, and 1 with no value). Over amorphous materials of all sorts, they were 1% high and 2% for 50 bond lengths, and 1% high and 13% for 53 coordination numbers. No formation energy or thermal conductivity was compared.", "properties": {"density": {"bar": "met", "least_change_taken_as_resolved": "12%"}, "Young's modulus": {"bar": "missed, with an error in a change of 21% (23% among films), against a bar of 11% and 64% for predicting no change", "least_change_taken_as_resolved": "26%"}, "refractive index": {"bar": "missed, with an error in a change of 4.1% among films, against a bar of 3.5% and 19% for predicting no change", "least_change_taken_as_resolved": "7%"}, "dielectric constant κ": {"bar": "missed, with an error in a change of 37% (45% among films), against a bar of 15% and 90% for predicting no change", "least_change_taken_as_resolved": "57%"}, "mean bond length": {"bar": "missed, with an error in a change of 2.7% among films, against a bar of 2% and 22% for predicting no change", "least_change_taken_as_resolved": "4%"}, "mean coordination number": {"bar": "missed, with an error in a change of 13% (15% among films), against a bar of 10% and 69% for predicting no change", "least_change_taken_as_resolved": "17%"}}}, "atoms_in_the_cell": {"Ga": 34, "O": 63, "Si": 6}, "density_g_per_cm3": 4.914, "youngs_modulus_gpa": 110.34, "mean_coordination": 4.525, "mean_bond_length_angstrom": 1.855, "formation_energy_ev_per_atom": -2.17, "static_dielectric_constant": 11.213, "refractive_index": 1.841, "bulk_modulus_gpa": 92.289, "shear_modulus_gpa": 42.414, "electronic_dielectric_constant": 3.307, "hse06_gap_between_levels_at_gamma_ev": 3.961, "failures": [], "structure_from_the_learned_potential": {"cubic_cell_side_angstrom": 10.667, "positions_angstrom": {"Ga": [[8.969, 1.867, 1.896], [0.703, 7.351, 2.902], [5.114, 4.773, 6.466], [0.674, 6.285, 7.811], [2.852, 6.561, 5.371], [8.977, 2.094, 5.097], [8.476, 4.688, 6.8], [9.892, 10.57, 7.301], [6.45, 2.896, 0.959], [6.349, 2.867, 3.812], [10.338, 4.68, 3.879], [9.585, 7.253, 10.52], [1.587, 10.165, 1.521], [5.646, 5.818, 3.451], [4.488, 7.078, 8.736], [6.919, 6.059, 0.402], [0.196, 0.8, 9.939], [7.692, 1.012, 9.645], [5.131, 3.84, 9.175], [6.653, 8.551, 9.097], [6.095, 1.646, 6.753], [0.413, 2.945, 7.453], [1.991, 4.311, 9.908], [3.611, 1.578, 2.771], [1.435, 8.952, 5.815], [2.329, 9.711, 8.707], [8.097, 7.23, 3.079], [1.872, 7.528, 0.047], [0.994, 2.724, 1.643], [3.121, 2.06, 8.096], [9.387, 3.986, 9.96], [4.292, 9.363, 2.076], [4.854, 0.451, 10.137], [7.454, 9.516, 1.628]], "O": [[4.703, 6.725, 5.77], [8.384, 7.896, 8.921], [0.43, 7.213, 9.364], [8.296, 2.652, 10.585], [5.912, 8.689, 2.05], [2.659, 8.581, 1.588], [9.495, 3.769, 8.092], [1.42, 5.545, 2.828], [3.385, 3.168, 9.595], [4.016, 5.811, 2.669], [1.79, 7.232, 6.744], [9.76, 6.488, 3.592], [4.037, 0.216, 1.039], [5.762, 4.394, 4.639], [6.599, 7.171, 4.286], [6.434, 10.116, 9.943], [6.78, 4.563, 7.341], [0.846, 4.135, 5.225], [3.066, 8.115, 9.349], [5.947, 4.474, 0.062], [3.158, 9.507, 6.006], [9.379, 0.205, 9.106], [7.606, 3.036, 2.443], [8.655, 5.616, 10.406], [7.349, 1.06, 7.832], [10.659, 9.826, 5.069], [7.049, 5.845, 2.227], [3.995, 10.47, 3.619], [8.465, 9.138, 3.365], [8.953, 9.134, 6.733], [5.692, 9.286, 5.304], [2.627, 5.787, 0.344], [10.054, 1.581, 6.483], [5.834, 7.194, 10.085], [4.672, 0.983, 5.851], [2.654, 3.59, 1.585], [3.659, 0.361, 8.697], [8.943, 3.994, 5.117], [10.262, 3.261, 2.712], [2.12, 2.509, 6.61], [0.959, 9.797, 7.51], [8.239, 7.893, 1.031], [0.218, 9.453, 2.567], [4.855, 2.916, 7.484], [1.329, 4.633, 8.185], [1.155, 1.848, 8.797], [1.918, 1.137, 2.24], [5.226, 2.377, 2.417], [0.343, 7.353, 1.095], [9.593, 6.357, 7.062], [1.332, 10.036, 10.326], [3.266, 4.774, 5.701], [7.326, 7.173, 6.556], [0.412, 3.846, 0.069], [9.355, 0.92, 3.629], [3.002, 2.69, 4.121], [5.837, 2.012, 10.064], [7.127, 1.902, 5.164], [7.856, 0.518, 1.105], [10.51, 1.342, 0.955], [1.888, 7.745, 4.297], [4.393, 5.361, 8.231], [5.463, 8.274, 7.676]], "Si": [[2.336, 3.479, 5.293], [5.99, 7.784, 5.824], [9.846, 9.999, 3.701], [4.36, 10.221, 5.226], [2.734, 5.17, 1.94], [8.642, 7.7, 7.301]]}}, "structure_relaxed_by_dft": {"cubic_cell_side_angstrom": 10.623, "positions_angstrom": {"Ga": [[8.941, 1.882, 1.869], [0.715, 7.373, 2.878], [5.073, 4.728, 6.452], [0.699, 6.24, 7.759], [2.854, 6.532, 5.312], [8.987, 2.144, 5.027], [8.419, 4.7, 6.771], [9.777, 10.529, 7.243], [6.428, 2.895, 0.974], [6.319, 2.828, 3.822], [10.304, 4.71, 3.861], [9.546, 7.233, 10.449], [1.556, 10.142, 1.497], [5.643, 5.802, 3.469], [4.477, 7.047, 8.683], [6.901, 6.056, 0.418], [0.205, 0.772, 9.869], [7.653, 0.992, 9.642], [5.153, 3.816, 9.13], [6.651, 8.528, 9.039], [6.093, 1.629, 6.723], [0.427, 2.941, 7.397], [2.024, 4.288, 9.892], [3.598, 1.54, 2.767], [1.425, 8.926, 5.781], [2.328, 9.659, 8.596], [8.068, 7.227, 3.076], [1.854, 7.521, 0.024], [0.997, 2.715, 1.642], [3.111, 2.052, 8.071], [9.37, 3.977, 9.914], [4.235, 9.277, 2.084], [4.816, 0.442, 10.109], [7.37, 9.475, 1.577]], "O": [[4.687, 6.687, 5.758], [8.399, 7.898, 8.873], [0.446, 7.186, 9.297], [8.277, 2.65, 10.557], [5.859, 8.603, 2.055], [2.601, 8.52, 1.583], [9.465, 3.774, 8.045], [1.423, 5.534, 2.857], [3.41, 3.132, 9.584], [4.0, 5.819, 2.699], [1.796, 7.204, 6.691], [9.74, 6.519, 3.611], [3.978, 0.197, 1.053], [5.726, 4.359, 4.643], [6.6, 7.151, 4.311], [6.392, 10.036, 9.98], [6.738, 4.485, 7.359], [0.811, 4.086, 5.24], [3.07, 8.09, 9.284], [5.918, 4.469, 0.087], [3.136, 9.538, 6.074], [9.324, 0.176, 9.074], [7.583, 3.042, 2.46], [8.614, 5.598, 10.333], [7.294, 0.951, 7.82], [10.581, 9.787, 5.053], [7.048, 5.811, 2.243], [3.918, 10.377, 3.62], [8.395, 9.128, 3.333], [8.799, 9.114, 6.647], [5.662, 9.248, 5.285], [2.63, 5.789, 0.357], [10.004, 1.593, 6.448], [5.822, 7.165, 10.016], [4.691, 1.03, 5.728], [2.662, 3.589, 1.561], [3.666, 0.345, 8.637], [8.878, 4.042, 5.072], [10.219, 3.262, 2.714], [2.127, 2.447, 6.555], [0.884, 9.727, 7.475], [8.179, 7.854, 1.005], [0.205, 9.402, 2.558], [4.83, 2.879, 7.448], [1.363, 4.593, 8.152], [1.169, 1.847, 8.758], [1.885, 1.133, 2.278], [5.22, 2.316, 2.411], [0.318, 7.301, 1.079], [9.582, 6.343, 7.001], [1.343, 9.96, 10.257], [3.23, 4.746, 5.69], [7.282, 7.06, 6.585], [0.427, 3.837, 0.084], [9.326, 0.932, 3.59], [2.991, 2.714, 4.065], [5.833, 1.989, 10.029], [7.149, 1.89, 5.163], [7.819, 0.527, 1.097], [10.484, 1.308, 0.94], [1.934, 7.773, 4.256], [4.358, 5.324, 8.204], [5.456, 8.26, 7.612]], "Si": [[2.319, 3.447, 5.267], [5.968, 7.752, 5.84], [9.778, 9.966, 3.677], [4.336, 10.187, 5.219], [2.734, 5.165, 1.946], [8.613, 7.666, 7.249]]}}, "run_times": ["melt and quench on the learned potential PET-MAD-S 1.6 (with VASP's single points, to correct its pressure), 6 runs (103 atoms): 2,880 to 6,030 s each on 16 vCPUs (AMD EPYC).", "r²SCAN+rVV10 relaxation in VASP, 6 runs (103 atoms): 545 to 1,643 s each on 16 vCPUs (AMD EPYC, Intel Xeon).", "r²SCAN response to a field in VASP, 4 runs (103 atoms): 1,104 to 2,531 s each on 16 vCPUs (AMD EPYC, Intel Xeon).", "r²SCAN+rVV10 force constants in VASP, 4 runs (103 atoms): 1,294 to 1,974 s each on 16 vCPUs (AMD EPYC, Intel Xeon).", "r²SCAN+rVV10 elastic constants in VASP, 5 runs (103 atoms): 1,675 to 3,110 s each on 16 vCPUs (AMD EPYC, Intel Xeon).", "HSE06 levels in VASP, 4 runs (103 atoms): 239 to 501 s each on 16 vCPUs (AMD EPYC, Intel Xeon).", "r²SCAN optical spectrum in VASP, 4 runs (103 atoms): 1,172 to 3,332 s each on 16 vCPUs (AMD EPYC, Intel Xeon).", "r²SCAN+rVV10 elastic constants in VASP, with no result: 2,292 s on 16 vCPUs (Intel Xeon)."]}